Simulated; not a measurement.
{"formula": "RbGdTe2", "space_group": "R-3m", "property": "orbital make-up of the electronic states", "method": {"name": "r²SCAN+rVV10, with Löwdin's projections of the states", "program": "our DFT code", "known_error": "In our tests on 61 crystals, our DFT code and VASP agreed within 0.05 eV on a centre and 1 point on a share nine times in ten, but another choice of orbitals often changes a share by 10 to 60% of itself, and typically moves a centre by 0.1 eV, or by 0.3 for an early metal's d and 0.7 for a metal's p."}, "notes": ["Our DFT code projects the states on free atoms' orbitals, made orthogonal by Löwdin's method, and our own script averages over energy, so counts and shares are approximate.", "A shell's centre is the mean energy of the middle 80% of its filled states, over all its element's atoms, and its marks are the means around their 10% and 90% points. Its count includes its share of the bonds, so a formally empty shell has one too.", "r²SCAN puts Gd's filled 4f states about 3 eV too high, and its empty ones too low.", "Energies are from the valence-band top, and states are counted down to −12 eV, or −17 for Rb 4p, Gd 5d, Te 5s and Te 5p. A shell may have gaps between its marks, so its centre is a mean and needn't be a level. Weight in a distant band can pull a mark far out, and the centre too.", "The shares of the highest filled and the lowest empty state are means over any states that are degenerate with them. Those within 0.3 eV can differ, since a flatter band nearby can outweigh that state.", "The rest of the states lies in shells that aren't named, such as most elements' outer s, or in no orbital, as between the atoms. Most metals' empty p shells aren't projected on, so their neighbours' counts and shares take in part of that weight.", "The d shell of Gd is wide enough to take in part of the neighbours' states, so its weight in the filled states can be too high.", "These states are calculated without spin–orbit coupling, which would split Gd 4f, Rb 4p and Te 5p.", "The remaining notes are on the crystal's structure and ground state.", "The gap in r²SCAN+rVV10 is typically 20 to 30% too narrow, by our tests.", "With spin–orbit coupling a gap in r²SCAN+rVV10 is usually too narrow, so it needn't be nearer the real one than the gap without.", "r²SCAN+rVV10 can choose the wrong magnetic order, or give one to a crystal that really has none."], "values": {"filled_shells": {"Rb 4p": {"electrons_per_atom": 6.0, "centre_eV": -11.08, "lower_mark_eV": -11.3, "upper_mark_eV": -10.6}, "Gd 5d": {"electrons_per_atom": 1.8, "centre_eV": null, "lower_mark_eV": null, "upper_mark_eV": -1.1}, "Gd 4f": {"electrons_per_atom": 7.1, "centre_eV": -5.08, "lower_mark_eV": -5.1, "upper_mark_eV": -5.1}, "Te 5s": {"electrons_per_atom": 1.7, "centre_eV": -9.94, "lower_mark_eV": -10.7, "upper_mark_eV": -9.6}, "Te 5p": {"electrons_per_atom": 4.8, "centre_eV": -1.56, "lower_mark_eV": -2.7, "upper_mark_eV": -0.6}}, "shares_within_0.3_eV_of_the_valence_band_top_percent": {"Te 5p": 90, "Gd 4f": 4, "Gd 5d": 4, "the rest": 2}, "shares_within_0.3_eV_of_the_conduction_band_bottom_percent": {"Gd 4f": 58, "Gd 5d": 32, "Te 5p": 3, "the rest": 7}, "shares_of_the_highest_filled_state_percent": {"Te 5p": 93, "Gd 4f": 6, "the rest": 1}, "shares_of_the_lowest_empty_state_percent": {"Gd 5d": 77, "Te 5p": 5, "the rest": 17}}, "structure": {"cell": {"a": 4.526, "c": 25.294}, "sites": [["Rb", "3a", 0, 0, 0], ["Gd", "3b", 0, 0, 0.5], ["Te", "6c", 0, 0, 0.2345]], "relaxed_in": "r²SCAN+rVV10", "starting_structure": "a calculated one from the Alexandria database"}, "ground_state": {"method": "r²SCAN+rVV10", "program": "our DFT code", "energy_above_hull_meV_per_atom": 0, "magnetic_order": "antiferromagnetic"}, "notes_on_the_results": {"notes": ["Part of Gd 5d lies far down, among the s bands, which pull its lower mark down to −8.8 eV, and can pull its centre too, which comes out at −2.35 eV, so neither is given as a value.", "The highest energy at which Rb 4p holds most of the states is −10.90 eV, and the next band begins 0.25 eV above that."]}, "run_times": {"this_property": ["Our DFT code, r²SCAN+rVV10 single point with density of states (8 atoms, 144 k-points, 1,183-point k-mesh for the density of states, spin-polarised): 88 s on 16 vCPUs (Intel Xeon)."]}}